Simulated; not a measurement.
{"formula": "SeO2", "space_group": "P4_2/mbc", "property": "lattice thermal conductivity", "of": {"temperature_K": 600}, "method": {"name": "the phonons' Boltzmann equation with three-phonon, four-phonon and isotope scattering, and wave-like tunnelling between branches, on forces from r²SCAN+rVV10", "program": "The DFT code, phono3py 4.13 and FourPhonon 1.3, with our own scripts for the force constants", "known_error": "Our test against measurement left out runs that failed such a check."}, "notes": ["Wavevectors q are in the reciprocal axes of the conventional cell.", "The remaining notes are on the crystal's structure and ground state.", "The gap in r²SCAN+rVV10 is typically 20 to 30% too narrow, by our tests."], "caution": "Some of these results are doubtful; see the notes after them.", "values": {"conductivity_W_per_m_K": null}, "structure": {"cell": {"a": 8.283, "c": 5.065}, "sites": [["Se", "8h", 0.1352, 0.207, 0], ["O", "8g", 0.3622, 0.8622, 0.25], ["O", "8h", 0.0586, 0.8278, 0]], "relaxed_in": "r²SCAN+rVV10", "starting_structure": "a measured one from the Crystallography Open Database"}, "ground_state": {"method": "r²SCAN+rVV10", "program": "dft", "energy_above_hull_meV_per_atom": 0, "magnetic_order": "none"}, "notes_on_the_results": {"notes": ["The conductivity isn't settled, since much of the heat would pass by tunnelling between modes, which this method overestimates in a crystal of weakly bound layers, chains or molecules.", "The solution itself came to 1.43 W/(m K), as a mean over directions. That and the figures below may be far off, and count as no values. The force constants were fitted to the forces in 58 randomly displaced supercells, with Born charges found by perturbation theory with r²SCAN.", "By direction, the solution came to 0.95 W/(m K) in the plane of a and b, and 2.37 along c. The lowest isn't settled, since much of it is tunnelling between modes, which this method overestimates across weakly bound layers or chains.", "The heat capacity is 2.62 MJ/(m³ K). In displacements as large as classical thermal motion's, the cubic forces are 22% of the harmonic ones. The strongest bonds set that figure, which says little of a loosely held atom. Over all the modes, most of which carry little heat, the phonons' widths are on average 7.2% of their frequencies, and would be 4.5% without four-phonon scattering. Four-phonon collisions make 30% of the scattering of those that carry the heat.", "Half of the heat is carried by phonons below 60 cm⁻¹, and nine tenths below 562, in a spectrum that reaches 940 and whose widest gap runs from 362 to 493. Half is carried by free paths of over 2.0 nm, in modes that hold 3.4% of the heat capacity. Half is carried by phonons that are faster than 2.4 km/s, and half by those that live longer than 1.1 ps. These medians follow whichever modes still carry the heat, so more scattering can raise them.", "By frequency, in steps of 100 cm⁻¹ from zero, the shares of the heat are 59, 13, 7, 2, 0, 11 and 5%, with 3% above 700. By branch, counted from the lowest at each wavevector, the first 6 carry 9, 12, 21, 5, 2 and 1%, and the other 66 together 49%.", "These are the 8 modes with the largest shares of the heat on this mesh of 225 wavevectors, each with its number of equivalent wavevectors, its frequency, speed and lifetime, and their joint share: branch 3 at q = (1/5, 0, 0), ×4, 25 cm⁻¹, 3.1 km/s, 13 ps, 5.2%; branch 3 at q = (1/5, 0, 1/9), ×8, 43 cm⁻¹, 4.5 km/s, 2.9 ps, 4.2%; branch 3 at q = (0, 0, 1/9), ×2, 41 cm⁻¹, 4.9 km/s, 8.6 ps, 3.8%; branch 2 at q = (1/5, 0, 1/9), ×8, 28 cm⁻¹, 2.7 km/s, 6.2 ps, 3.0%; branch 2 at q = (1/5, 0, 0), ×4, 12 cm⁻¹, 1.5 km/s, 22 ps, 2.2%; branch 4 at q = (1/5, 1/5, 1/9), ×8, 46 cm⁻¹, 3.9 km/s, 2.2 ps, 2.1%; branch 3 at q = (1/5, 1/5, 0), ×4, 36 cm⁻¹, 3.1 km/s, 5.9 ps, 1.9%; branch 2 at q = (1/5, 1/5, 1/9), ×8, 35 cm⁻¹, 2.4 km/s, 4.6 ps, 1.7%. The modes nearest Γ also stand for the longer waves that the mesh misses, so their shares, and those of the lowest frequencies, depend on the mesh. The four-phonon rates are sampled at random, so the lifetime and share of a mode that is scattered mostly that way can be far off.", "It would be 37% higher without four-phonon scattering, 1% higher with one isotope of each element, and the same by relaxation times, which treat every collision as resisting the flow. Tunnelling between modes gives 32% of it, or 0.46 W/(m K), which is left out of the shares of the heat above. Tunnelling isn't calculated again for any figure in grains, with one isotope or without four-phonon scattering. Our own correction for the longest sound waves, which phono3py's mesh samples poorly, gives 7% of the conductivity. In grains of 100 nm, whose walls scatter every phonon, it is 1.35 W/(m K), or 94% as much.", "At 600 K its phonons are strongly damped. Heat then also shifts their frequencies, which is left out, and can change the value by a third or more.", "A separate calculation of its harmonic spectrum, by frozen waves, found no imaginary mode at its own wavevectors."]}, "run_times": {"this_property": ["Drawing of randomly displaced supercells: 2 s on 4 vCPUs (AMD EPYC).", "r²SCAN+rVV10 single point, 62 runs: from 6 s (120 atoms, 1 k-point) to 36 s (120 atoms, 2×2×2 k-mesh) on 16 vCPUs (AMD EPYC), summing to 14 min.", "r²SCAN DFPT permittivity and Born charges with their ground state (24 atoms, 24 k-points, further k-points of its own for the field's response): 13 s on 16 vCPUs (AMD EPYC).", "phono3py and FourPhonon, phonon Boltzmann transport with three-phonon scattering and randomly sampled four-phonon processes, after a fit of force constants to given forces (24 atoms, 225 three-phonon q-points): 2.9 min on 16 vCPUs (AMD EPYC).", "Together these used 4.5 vCPU-hours."]}}